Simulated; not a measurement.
{"formula": "FrRb2Au3Sb2", "space_group": "R-3m", "property": "refractive index and optical absorption", "method": {"name": "r²SCAN+rVV10 by independent particles, moved to HSE06's gap, without excitons, local fields, phonons or spin–orbit coupling", "program": "dft", "known_error": "In our tests on 54 crystals with direct gaps over 1.2 eV, it missed the refractive index measured below the gap by 3% on average, while Abbe numbers were about a quarter too high, and absorption near the edge was often only half the measured."}, "notes": ["If p, d or f levels of Au and Sb form a band edge, spin–orbit coupling mixes them, which can brighten a weak or forbidden transition, though not one that parity forbids, and can shrink the spread between polarisations.", "The onsets share the error of HSE06's gap. In our tests on 150 semiconductors to which it gave 1 to 4 eV, HSE06 missed the measured gap by 0.3 eV on average, and was up to about 1 eV too narrow in ionic ones.", "Coordinates of k are in the reciprocal axes of the conventional cell.", "The remaining notes are on the crystal's structure and ground state.", "Nearly all the compounds of Fr from which the hull is built are copies of like elements' compounds, so a missing competing phase is likelier than usual.", "The gap in r²SCAN+rVV10 is typically 20 to 30% too narrow, by our tests."], "caution": "Some of these results are doubtful; see the notes after them.", "structure": {"cell": {"a": 6.511, "c": 21.9}, "sites": [["Fr", "3a", 0, 0, 0], ["Rb", "6c", 0, 0, 0.4197], ["Au", "9d", 0.5, 0, 0.5], ["Sb", "6c", 0, 0, 0.2527]], "relaxed_in": "r²SCAN+rVV10", "starting_structure": "a guess, made by putting other elements into another crystal's structure, with its cell estimated from like compounds, by learned potentials and a fit to DFT's volumes"}, "values": {"refractive_index_at_long_wavelengths": 2.95, "electronic_permittivity": 8.68, "refractive_index_at_589_nm": 4.03, "refractive_index_at_589_nm_by_polarisation": {"across c": 4.02, "along c": 4.05}, "birefringence_at_long_wavelengths": 0.03, "birefringence_at_589_nm": 0.028, "abbe_number": null, "onset_of_direct_absorption_at_1_per_μm_eV": 1.74, "onset_above_band_gap_eV": 0.27, "onset_of_direct_absorption_at_10_per_μm_eV": 2.23, "direct_absorption_at_589_nm_per_μm": 4.2, "efficiency_of_an_ideal_solar_cell_0.5_μm_thick_by_direct_absorption_percent": 23.3}, "ground_state": {"method": "r²SCAN+rVV10", "program": "dft", "energy_above_hull_meV_per_atom": 0, "magnetic_order": "none"}, "notes_on_the_results": {"notes": ["Every transition is moved up by 0.26 eV, which makes the least direct gap 1.59 eV, as in HSE06. The band gap in HSE06 is 1.47 eV, and without phonons nothing is absorbed between the two.", "The transition across r²SCAN+rVV10's least direct gap, at the zone-boundary point k = (0, 0.5, 1), is weak: its Kane energy 2|p|²/m is 0.67 eV, as a mean over polarisations (0.75 across c and 0.51 along c). The first transition at that point whose mean Kane energy is 1 eV or more lies 0.75 eV higher.", "Some polarisation reaches 1 per μm at 1.70 eV, and at 1.81 eV all of them do, a spread of 0.11 eV. By axis, it is first reached at 1.70 eV across c and 1.81 eV along c.", "Up to 9 eV, the mean ε₂, smoothed by 0.1 eV, has a peak of 14 at 3.3 eV.", "Light of 589 nm lies above the direct gap, so the index there is the real part of a complex one, which we haven't tested and which can change fast with the wavelength. The mean index rises by 0.2472 from 656 to 486 nm, for an Abbe number of 12.3, which doesn't count, since the crystal absorbs at or near those wavelengths.", "Sunlight (AM1.5G) offers 30.0 mA/cm² above the band gap of 1.47 eV, of which a film 500 nm thick on a mirror, with no reflection at its front, absorbs 21.7 by direct transitions. With only the radiative loss of a perfect absorber with that gap, a film's efficiency would be 23.3%.", "Spin–orbit coupling, which is left out, narrows the band gap by 0.06 eV, but hardly changes the least direct one."]}, "run_times": {"this_property": ["HSE06 single point (8 atoms, 4×4×4 k-mesh): 11 s on 16 vCPUs (AMD EPYC).", "r²SCAN+rVV10 single point with independent-particle optics, 2 runs (8 atoms, 108 k-points): 50 s (1 k-point for the optics, 14 empty bands) and 16 min (47 empty bands, k·p interpolation between the k-points) on 4 vCPUs (Intel Xeon).", "Together these used 71 vCPU-minutes."]}}